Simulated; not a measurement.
{"formula": "Tl3InO6", "space_group": "R-3", "property": "effective masses", "method": {"name": "r²SCAN without spin–orbit coupling or phonons, as the bare bands' conductivity masses, averaged over each edge's carriers at 300 K", "program": "The DFT code and BoltzTraP2 26.3.1", "known_error": "Our tests don't cover masses that fail their checks, or that are from a gap under 0.1 eV."}, "notes": ["Carrier masses, by BoltzTraP2 on the DFT code's bands in r²SCAN without spin–orbit coupling, whose gap is 0.09 eV. They are averaged over the carriers in all of a band edge's valleys at 300 K, with one relaxation time. Below, k is in the reciprocal axes of the conventional cell. The figures in these notes are only a guide, and aren't given as values.", "The remaining notes are on the crystal's structure and ground state.", "The gap of an oxide of Zn, Cd, In or tetravalent Sn in r²SCAN is often half the real one."], "caution": "Some of these results are doubtful; see the notes after them.", "values": {"electron_mass_mₑ": null, "hole_mass_mₑ": null}, "structure": {"cell": {"a": 9.406, "c": 11.318}, "sites": [["Tl", "18f", 0.0405, 0.2661, 0.2114], ["In", "3a", 0, 0, 0], ["In", "3b", 0, 0, 0.5], ["O", "18f", 0.0259, 0.1864, 0.8768], ["O", "18f", 0.0254, 0.2114, 0.4037]], "relaxed_in": "r²SCAN", "starting_structure": "a calculated one from the Alexandria database"}, "ground_state": {"method": "r²SCAN", "program": "dft", "energy_above_hull_meV_per_atom": 19, "magnetic_order": "none"}, "notes_on_the_results": {"notes": ["Electrons, whose edge lies at Γ: 0.14 mₑ in the ab plane and 0.18 along c, with a harmonic mean of 0.15. Their density-of-states mass, with all bands and valleys, is 0.15 mₑ. At the edge's own wavevector, the next band lies 3.60 eV higher. Among the states within 0.1 eV of the edge, that vertical distance falls to about 3.50 eV.", "Holes, whose edge lies at the zone-boundary point k = (0.5, 0.5, 0): 6.82 mₑ in the ab plane and 7.65 along c, with a harmonic mean of 7.08. Their band comes within 0.02 eV of that edge at Γ, where the gap counts as direct. Their density-of-states mass, with all bands and valleys, is 19.6 mₑ. At the edge's own wavevector, the next band lies 0.05 eV lower. Among the states within 0.1 eV of the edge, that vertical distance falls to zero.", "With a gap under 0.1 eV the masses are unsure, since a slight error in the levels could close it, or change a light mass greatly."]}, "run_times": {"this_property": ["r²SCAN single point with band energies, 6 runs (20 atoms, 196 k-points): from 6 s (bands at 35 k-points) to 30 s (bands at 320 k-points) on 16 vCPUs, summing to 1.9 min.", "BoltzTraP2, band interpolation and Boltzmann transport (20 atoms, 9 bands, 628 irreducible k-points): 16 s on 4 vCPUs (AMD EPYC).", "Together these used 32 vCPU-minutes."]}}